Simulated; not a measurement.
{"formula": "RuP3O9", "space_group": "P2_1/c", "property": "infrared spectrum", "method": {"name": "r²SCAN, from the harmonic vibrations at Γ and the Born charges, with those charges from Berry phases, and with the electronic permittivity in HSE06", "program": "dft", "known_error": "In our tests of r²SCAN on 200 measured infrared and Raman lines of 41 crystals, half of the frequencies were within 1.6% and nine in ten within 7%, soft ones worst, but no intensity was compared with a measurement; none of those tests was on a magnet."}, "notes": ["In our tests HSE06's electronic permittivity was 5% below the measured one in MnO, and 7 to 25% below PBEsol+U's in four oxides.", "By symmetry, the optical modes are 39Ag + 39Bg, seen in Raman spectra alone; and 38Au + 37Bu, seen in infrared spectra alone.", "Only a few kinds of bond are examined in naming a mode's motion, so it may also stretch others.", "The lines are at their harmonic, transverse frequencies. Stability away from Γ wasn't calculated. Intensities are areas, averaged over directions and for a mole of the formula as it's written. A relative one has the largest as 100, and is null where symmetry forbids the line. Brackets give the direction of the field that is absorbed. Only the main shares of the kinetic energy are given.", "The remaining notes are on the crystal's structure and ground state.", "A real form can lie above another if it is made at high pressure or temperature. DFT can also misrank two forms, as r²SCAN puts rutile above anatase, and hcp Co above bcc.", "r²SCAN can choose the wrong magnetic order, or give one to a crystal that really has none."], "caution": "Some of these results are doubtful; see the notes after them.", "structure": {"cell": {"a": 6.328, "b": 15.426, "c": 8.396, "beta": 106.71}, "sites": [["Ru", "4e", 0.1197, 0.1359, 0.3783], ["P", "4e", 0.1513, 0.0445, 0.7218], ["P", "4e", 0.21, 0.1594, 0.0165], ["P", "4e", 0.4082, 0.614, 0.2031], ["O", "4e", 0.0594, 0.0044, 0.344], ["O", "4e", 0.0667, 0.1488, 0.1293], ["O", "4e", 0.1761, 0.0728, 0.9077], ["O", "4e", 0.1842, 0.2341, 0.9027], ["O", "4e", 0.1863, 0.123, 0.6268], ["O", "4e", 0.1978, 0.6634, 0.1392], ["O", "4e", 0.3609, 0.5172, 0.2506], ["O", "4e", 0.4445, 0.1118, 0.4064], ["O", "4e", 0.4649, 0.1531, 0.1198]], "relaxed_in": "r²SCAN", "starting_structure": "a calculated one from the Materials Project"}, "values": {"infrared_active_lines": 75, "strongest_line_cm-1": 965, "its_intensity_km_per_mol": 1992, "total_intensity_km_per_mol": 12212, "highest_polar_longitudinal_frequency_cm-1": 1317, "lines": [{"frequency_cm-1": 47, "symmetry": "Au (∥ b)", "relative_intensity": 0, "raman_active": false, "kinetic_energy": "O 56%, Ru 23%, P 21%"}, {"frequency_cm-1": 55, "symmetry": "Au (∥ b)", "relative_intensity": 0, "raman_active": false, "kinetic_energy": "O 50%, P 28%, Ru 23%", "motion": "shifts P₆O₁₈ groups"}, {"frequency_cm-1": 64, "symmetry": "Bg", "relative_intensity": null, "raman_active": true, "kinetic_energy": "O 75%, P 21%", "motion": "bends P₆O₁₈ groups"}, {"frequency_cm-1": 74, "symmetry": "Ag", "relative_intensity": null, "raman_active": true, "kinetic_energy": "O 59%, Ru 21%, P 20%"}, {"frequency_cm-1": 78, "symmetry": "Ag", "relative_intensity": null, "raman_active": true, "kinetic_energy": "O 44%, Ru 35%, P 21%"}, {"frequency_cm-1": 79, "symmetry": "Bg", "relative_intensity": null, "raman_active": true, "kinetic_energy": "O 60%, P 21%, Ru 19%"}, {"frequency_cm-1": 87, "symmetry": "Bu (⊥ b)", "relative_intensity": 0, "raman_active": false, "kinetic_energy": "O 92%", "motion": "bends P₆O₁₈ groups"}, {"frequency_cm-1": 90, "symmetry": "Ag", "relative_intensity": null, "raman_active": true, "kinetic_energy": "O 57%, Ru 23%, P 20%"}, {"frequency_cm-1": 92, "symmetry": "Au (∥ b)", "relative_intensity": 0, "raman_active": false, "kinetic_energy": "O 82%", "motion": "bends P₆O₁₈ groups"}, {"frequency_cm-1": 100, "symmetry": "Bg", "relative_intensity": null, "raman_active": true, "kinetic_energy": "O 56%, Ru 26%, P 18%", "motion": "bends P₆O₁₈ groups"}, {"frequency_cm-1": 101, "symmetry": "Ag", "relative_intensity": null, "raman_active": true, "kinetic_energy": "O 72%, P 24%", "motion": "bends P₆O₁₈ groups"}, {"frequency_cm-1": 105, "symmetry": "Bg", "relative_intensity": null, "raman_active": true, "kinetic_energy": "O 60%, P 21%, Ru 19%"}, {"frequency_cm-1": 109, "symmetry": "Bu (⊥ b)", "relative_intensity": 0, "raman_active": false, "kinetic_energy": "O 53%, Ru 27%, P 20%"}, {"frequency_cm-1": 131, "symmetry": "Ag", "relative_intensity": null, "raman_active": true, "kinetic_energy": "O 55%, P 24%, Ru 21%"}, {"frequency_cm-1": 131, "symmetry": "Bg", "relative_intensity": null, "raman_active": true, "kinetic_energy": "O 61%, P 26%"}, {"frequency_cm-1": 135, "symmetry": "Au (∥ b)", "relative_intensity": 0, "raman_active": false, "kinetic_energy": "O 70%, P 18%", "motion": "bends P₆O₁₈ groups"}, {"frequency_cm-1": 147, "symmetry": "Au (∥ b)", "relative_intensity": 0, "raman_active": false, "kinetic_energy": "O 67%, P 19%", "motion": "bends P₆O₁₈ groups"}, {"frequency_cm-1": 149, "symmetry": "Bu (⊥ b)", "relative_intensity": 0, "raman_active": false, "kinetic_energy": "O 77%, P 23%", "motion": "bends P₆O₁₈ groups"}, {"frequency_cm-1": 155, "symmetry": "Ag", "relative_intensity": null, "raman_active": true, "kinetic_energy": "O 70%, Ru 16%", "motion": "bends P₆O₁₈ groups"}, {"frequency_cm-1": 156, "symmetry": "Bu (⊥ b)", "relative_intensity": 0, "raman_active": false, "kinetic_energy": "O 71%, P 17%", "motion": "bends P₆O₁₈ groups"}, {"frequency_cm-1": 166, "symmetry": "Bg", "relative_intensity": null, "raman_active": true, "kinetic_energy": "O 69%, P 28%", "motion": "bends P₆O₁₈ groups"}, {"frequency_cm-1": 172, "symmetry": "Bg", "relative_intensity": null, "raman_active": true, "kinetic_energy": "Ru 53%, O 41%"}, {"frequency_cm-1": 175, "symmetry": "Ag", "relative_intensity": null, "raman_active": true, "kinetic_energy": "O 68%, Ru 16%, P 16%", "motion": "bends P₆O₁₈ groups"}, {"frequency_cm-1": 176, "symmetry": "Bu (⊥ b)", "relative_intensity": 0, "raman_active": false, "kinetic_energy": "O 50%, Ru 34%, P 15%"}, {"frequency_cm-1": 188, "symmetry": "Au (∥ b)", "relative_intensity": 0, "raman_active": false, "kinetic_energy": "O 74%", "motion": "bends P₆O₁₈ groups"}, {"frequency_cm-1": 188, "symmetry": "Bu (⊥ b)", "relative_intensity": 0, "raman_active": false, "kinetic_energy": "O 66%, Ru 19%, P 15%", "motion": "bends P₆O₁₈ groups"}, {"frequency_cm-1": 190, "symmetry": "Bg", "relative_intensity": null, "raman_active": true, "kinetic_energy": "O 71%, Ru 17%", "motion": "bends P₆O₁₈ groups"}, {"frequency_cm-1": 190, "symmetry": "Ag", "relative_intensity": null, "raman_active": true, "kinetic_energy": "O 69%, Ru 20%", "motion": "bends P₆O₁₈ groups"}, {"frequency_cm-1": 200, "symmetry": "Au (∥ b)", "relative_intensity": 0, "raman_active": false, "kinetic_energy": "O 78%", "motion": "bends P₆O₁₈ groups"}, {"frequency_cm-1": 206, "symmetry": "Bg", "relative_intensity": null, "raman_active": true, "kinetic_energy": "O 69%, Ru 20%", "motion": "bends P₆O₁₈ groups"}, {"frequency_cm-1": 210, "symmetry": "Ag", "relative_intensity": null, "raman_active": true, "kinetic_energy": "O 80%", "motion": "bends P₆O₁₈ groups"}, {"frequency_cm-1": 212, "symmetry": "Au (∥ b)", "relative_intensity": 0, "raman_active": false, "kinetic_energy": "O 63%, Ru 26%", "motion": "bends P₆O₁₈ groups"}, {"frequency_cm-1": 220, "symmetry": "Bu (⊥ b)", "relative_intensity": 1, "raman_active": false, "kinetic_energy": "O 75%, Ru 16%", "motion": "bends P₆O₁₈ groups"}, {"frequency_cm-1": 228, "symmetry": "Bu (⊥ b)", "relative_intensity": 0, "raman_active": false, "kinetic_energy": "O 80%", "motion": "bends P₆O₁₈ groups"}, {"frequency_cm-1": 231, "symmetry": "Bg", "relative_intensity": null, "raman_active": true, "kinetic_energy": "O 84%", "motion": "bends P₆O₁₈ groups"}, {"frequency_cm-1": 232, "symmetry": "Ag", "relative_intensity": null, "raman_active": true, "kinetic_energy": "O 72%, P 17%", "motion": "bends P₆O₁₈ groups"}, {"frequency_cm-1": 233, "symmetry": "Au (∥ b)", "relative_intensity": 0, "raman_active": false, "kinetic_energy": "O 80%, P 16%", "motion": "bends P₆O₁₈ groups"}, {"frequency_cm-1": 249, "symmetry": "Bu (⊥ b)", "relative_intensity": 0, "raman_active": false, "kinetic_energy": "O 89%", "motion": "bends P₆O₁₈ groups"}, {"frequency_cm-1": 252, "symmetry": "Au (∥ b)", "relative_intensity": 0, "raman_active": false, "kinetic_energy": "O 91%", "motion": "bends P₆O₁₈ groups"}, {"frequency_cm-1": 257, "symmetry": "Bg", "relative_intensity": null, "raman_active": true, "kinetic_energy": "O 76%, P 18%", "motion": "bends P₆O₁₈ groups"}, {"frequency_cm-1": 260, "symmetry": "Ag", "relative_intensity": null, "raman_active": true, "kinetic_energy": "O 89%", "motion": "bends P₆O₁₈ groups"}, {"frequency_cm-1": 268, "symmetry": "Bg", "relative_intensity": null, "raman_active": true, "kinetic_energy": "O 74%", "motion": "bends P₆O₁₈ groups"}, {"frequency_cm-1": 272, "symmetry": "Ag", "relative_intensity": null, "raman_active": true, "kinetic_energy": "O 92%", "motion": "bends P₆O₁₈ groups"}, {"frequency_cm-1": 273, "symmetry": "Bu (⊥ b)", "relative_intensity": 1, "raman_active": false, "kinetic_energy": "O 83%", "motion": "bends P₆O₁₈ groups"}, {"frequency_cm-1": 279, "symmetry": "Au (∥ b)", "relative_intensity": 0, "raman_active": false, "kinetic_energy": "O 76%, Ru 19%", "motion": "bends P₆O₁₈ groups"}, {"frequency_cm-1": 289, "symmetry": "Bg", "relative_intensity": null, "raman_active": true, "kinetic_energy": "O 84%", "motion": "bends P₆O₁₈ groups"}, {"frequency_cm-1": 293, "symmetry": "Au (∥ b)", "relative_intensity": 2, "raman_active": false, "kinetic_energy": "O 68%, Ru 17%, P 15%", "motion": "bends P₆O₁₈ groups"}, {"frequency_cm-1": 296, "symmetry": "Ag", "relative_intensity": null, "raman_active": true, "kinetic_energy": "O 40%, Ru 32%, P 28%"}, {"frequency_cm-1": 300, "symmetry": "Bu (⊥ b)", "relative_intensity": 6, "raman_active": false, "kinetic_energy": "O 75%, Ru 18%", "motion": "bends P₆O₁₈ groups"}, {"frequency_cm-1": 309, "symmetry": "Au (∥ b)", "relative_intensity": 0, "raman_active": false, "kinetic_energy": "O 76%", "motion": "bends P₆O₁₈ groups"}, {"frequency_cm-1": 314, "symmetry": "Bu (⊥ b)", "relative_intensity": 0, "raman_active": false, "kinetic_energy": "O 90%", "motion": "bends P₆O₁₈ groups"}, {"frequency_cm-1": 318, "symmetry": "Ag", "relative_intensity": null, "raman_active": true, "kinetic_energy": "O 89%", "motion": "bends P₆O₁₈ groups"}, {"frequency_cm-1": 318, "symmetry": "Bg", "relative_intensity": null, "raman_active": true, "kinetic_energy": "O 82%", "motion": "bends P₆O₁₈ groups"}, {"frequency_cm-1": 325, "symmetry": "Bg", "relative_intensity": null, "raman_active": true, "kinetic_energy": "O 72%, Ru 17%", "motion": "bends P₆O₁₈ groups"}, {"frequency_cm-1": 330, "symmetry": "Au (∥ b)", "relative_intensity": 0, "raman_active": false, "kinetic_energy": "O 76%", "motion": "bends P₆O₁₈ groups"}, {"frequency_cm-1": 332, "symmetry": "Ag", "relative_intensity": null, "raman_active": true, "kinetic_energy": "O 57%, Ru 25%, P 18%", "motion": "bends P₆O₁₈ groups"}, {"frequency_cm-1": 332, "symmetry": "Bu (⊥ b)", "relative_intensity": 4, "raman_active": false, "kinetic_energy": "O 57%, Ru 25%, P 18%", "motion": "bends P₆O₁₈ groups"}, {"frequency_cm-1": 337, "symmetry": "Ag", "relative_intensity": null, "raman_active": true, "kinetic_energy": "O 85%", "motion": "bends P₆O₁₈ groups"}, {"frequency_cm-1": 337, "symmetry": "Au (∥ b)", "relative_intensity": 0, "raman_active": false, "kinetic_energy": "O 72%, P 20%", "motion": "bends P₆O₁₈ groups"}, {"frequency_cm-1": 343, "symmetry": "Bu (⊥ b)", "relative_intensity": 0, "raman_active": false, "kinetic_energy": "O 80%", "motion": "bends P₆O₁₈ groups"}, {"frequency_cm-1": 344, "symmetry": "Bg", "relative_intensity": null, "raman_active": true, "kinetic_energy": "O 79%", "motion": "bends P₆O₁₈ groups"}, {"frequency_cm-1": 352, "symmetry": "Ag", "relative_intensity": null, "raman_active": true, "kinetic_energy": "O 71%", "motion": "bends P₆O₁₈ groups"}, {"frequency_cm-1": 360, "symmetry": "Bg", "relative_intensity": null, "raman_active": true, "kinetic_energy": "O 59%, Ru 21%, P 20%", "motion": "bends P₆O₁₈ groups"}, {"frequency_cm-1": 362, "symmetry": "Bu (⊥ b)", "relative_intensity": 1, "raman_active": false, "kinetic_energy": "O 79%, P 15%", "motion": "bends P₆O₁₈ groups"}, {"frequency_cm-1": 366, "symmetry": "Au (∥ b)", "relative_intensity": 2, "raman_active": false, "kinetic_energy": "O 76%", "motion": "bends P₆O₁₈ groups"}, {"frequency_cm-1": 375, "symmetry": "Au (∥ b)", "relative_intensity": 0, "raman_active": false, "kinetic_energy": "O 69%, P 20%", "motion": "bends P₆O₁₈ groups"}, {"frequency_cm-1": 377, "symmetry": "Bu (⊥ b)", "relative_intensity": 2, "raman_active": false, "kinetic_energy": "O 65%, P 18%, Ru 17%", "motion": "bends P₆O₁₈ groups"}, {"frequency_cm-1": 389, "symmetry": "Bu (⊥ b)", "relative_intensity": 1, "raman_active": false, "kinetic_energy": "O 81%", "motion": "bends P₆O₁₈ groups"}, {"frequency_cm-1": 390, "symmetry": "Au (∥ b)", "relative_intensity": 0, "raman_active": false, "kinetic_energy": "O 78%", "motion": "bends P₆O₁₈ groups"}, {"frequency_cm-1": 391, "symmetry": "Ag", "relative_intensity": null, "raman_active": true, "kinetic_energy": "O 94%", "motion": "bends P₆O₁₈ groups"}, {"frequency_cm-1": 394, "symmetry": "Bg", "relative_intensity": null, "raman_active": true, "kinetic_energy": "O 95%", "motion": "bends P₆O₁₈ groups"}, {"frequency_cm-1": 404, "symmetry": "Bg", "relative_intensity": null, "raman_active": true, "kinetic_energy": "O 83%, P 16%", "motion": "bends P₆O₁₈ groups"}, {"frequency_cm-1": 406, "symmetry": "Ag", "relative_intensity": null, "raman_active": true, "kinetic_energy": "O 86%", "motion": "bends P₆O₁₈ groups"}, {"frequency_cm-1": 435, "symmetry": "Bg", "relative_intensity": null, "raman_active": true, "kinetic_energy": "O 65%, P 31%", "motion": "bends P₆O₁₈ groups"}, {"frequency_cm-1": 445, "symmetry": "Ag", "relative_intensity": null, "raman_active": true, "kinetic_energy": "O 64%, P 30%", "motion": "bends P₆O₁₈ groups"}, {"frequency_cm-1": 459, "symmetry": "Au (∥ b)", "relative_intensity": 9, "raman_active": false, "kinetic_energy": "O 58%, P 42%", "motion": "bends P₆O₁₈ groups"}, {"frequency_cm-1": 462, "symmetry": "Bu (⊥ b)", "relative_intensity": 11, "raman_active": false, "kinetic_energy": "O 62%, P 33%", "motion": "bends P₆O₁₈ groups"}, {"frequency_cm-1": 464, "symmetry": "Au (∥ b)", "relative_intensity": 2, "raman_active": false, "kinetic_energy": "O 63%, P 28%", "motion": "bends P₆O₁₈ groups"}, {"frequency_cm-1": 471, "symmetry": "Ag", "relative_intensity": null, "raman_active": true, "kinetic_energy": "O 50%, P 37%", "motion": "bends P₆O₁₈ groups"}, {"frequency_cm-1": 472, "symmetry": "Bg", "relative_intensity": null, "raman_active": true, "kinetic_energy": "O 50%, P 40%", "motion": "bends P₆O₁₈ groups"}, {"frequency_cm-1": 474, "symmetry": "Bu (⊥ b)", "relative_intensity": 3, "raman_active": false, "kinetic_energy": "O 57%, P 34%", "motion": "bends P₆O₁₈ groups"}, {"frequency_cm-1": 498, "symmetry": "Ag", "relative_intensity": null, "raman_active": true, "kinetic_energy": "O 82%", "motion": "bends P₆O₁₈ groups"}, {"frequency_cm-1": 498, "symmetry": "Bu (⊥ b)", "relative_intensity": 17, "raman_active": false, "kinetic_energy": "O 75%, P 22%", "motion": "bends P₆O₁₈ groups"}, {"frequency_cm-1": 506, "symmetry": "Au (∥ b)", "relative_intensity": 0, "raman_active": false, "kinetic_energy": "O 77%, P 20%", "motion": "bends P₆O₁₈ groups"}, {"frequency_cm-1": 506, "symmetry": "Bg", "relative_intensity": null, "raman_active": true, "kinetic_energy": "O 79%", "motion": "bends P₆O₁₈ groups"}, {"frequency_cm-1": 527, "symmetry": "Au (∥ b)", "relative_intensity": 9, "raman_active": false, "kinetic_energy": "O 70%, P 26%", "motion": "bends P₆O₁₈ groups"}, {"frequency_cm-1": 529, "symmetry": "Bu (⊥ b)", "relative_intensity": 17, "raman_active": false, "kinetic_energy": "O 76%, P 22%", "motion": "bends P₆O₁₈ groups"}, {"frequency_cm-1": 536, "symmetry": "Bg", "relative_intensity": null, "raman_active": true, "kinetic_energy": "O 95%", "motion": "bends P₆O₁₈ groups"}, {"frequency_cm-1": 537, "symmetry": "Ag", "relative_intensity": null, "raman_active": true, "kinetic_energy": "O 94%", "motion": "bends P₆O₁₈ groups"}, {"frequency_cm-1": 541, "symmetry": "Ag", "relative_intensity": null, "raman_active": true, "kinetic_energy": "O 70%, P 27%", "motion": "bends P₆O₁₈ groups"}, {"frequency_cm-1": 542, "symmetry": "Au (∥ b)", "relative_intensity": 4, "raman_active": false, "kinetic_energy": "O 81%", "motion": "bends P₆O₁₈ groups"}, {"frequency_cm-1": 543, "symmetry": "Bu (⊥ b)", "relative_intensity": 14, "raman_active": false, "kinetic_energy": "O 76%, P 22%", "motion": "bends P₆O₁₈ groups"}, {"frequency_cm-1": 547, "symmetry": "Ag", "relative_intensity": null, "raman_active": true, "kinetic_energy": "O 64%, P 30%", "motion": "bends P₆O₁₈ groups"}, {"frequency_cm-1": 548, "symmetry": "Bg", "relative_intensity": null, "raman_active": true, "kinetic_energy": "O 71%, P 27%", "motion": "bends P₆O₁₈ groups"}, {"frequency_cm-1": 554, "symmetry": "Au (∥ b)", "relative_intensity": 0, "raman_active": false, "kinetic_energy": "O 77%, P 21%", "motion": "bends P₆O₁₈ groups"}, {"frequency_cm-1": 554, "symmetry": "Bg", "relative_intensity": null, "raman_active": true, "kinetic_energy": "O 67%, P 27%", "motion": "bends P₆O₁₈ groups"}, {"frequency_cm-1": 554, "symmetry": "Bu (⊥ b)", "relative_intensity": 1, "raman_active": false, "kinetic_energy": "O 82%, P 16%", "motion": "bends P₆O₁₈ groups"}, {"frequency_cm-1": 569, "symmetry": "Au (∥ b)", "relative_intensity": 4, "raman_active": false, "kinetic_energy": "O 75%, P 21%", "motion": "bends P₆O₁₈ groups"}, {"frequency_cm-1": 579, "symmetry": "Bu (⊥ b)", "relative_intensity": 8, "raman_active": false, "kinetic_energy": "O 72%, P 22%", "motion": "bends P₆O₁₈ groups"}, {"frequency_cm-1": 583, "symmetry": "Ag", "relative_intensity": null, "raman_active": true, "kinetic_energy": "O 70%, P 28%", "motion": "bends P₆O₁₈ groups"}, {"frequency_cm-1": 585, "symmetry": "Bg", "relative_intensity": null, "raman_active": true, "kinetic_energy": "O 68%, P 28%", "motion": "bends P₆O₁₈ groups"}, {"frequency_cm-1": 630, "symmetry": "Bg", "relative_intensity": null, "raman_active": true, "kinetic_energy": "O 77%, P 19%", "motion": "bends P₆O₁₈ groups"}, {"frequency_cm-1": 632, "symmetry": "Bu (⊥ b)", "relative_intensity": 2, "raman_active": false, "kinetic_energy": "O 72%, P 26%", "motion": "bends P₆O₁₈ groups"}, {"frequency_cm-1": 633, "symmetry": "Ag", "relative_intensity": null, "raman_active": true, "kinetic_energy": "O 74%, P 21%", "motion": "bends P₆O₁₈ groups"}, {"frequency_cm-1": 635, "symmetry": "Au (∥ b)", "relative_intensity": 0, "raman_active": false, "kinetic_energy": "O 74%, P 22%", "motion": "bends P₆O₁₈ groups"}, {"frequency_cm-1": 695, "symmetry": "Au (∥ b)", "relative_intensity": 0, "raman_active": false, "kinetic_energy": "O 53%, P 47%", "motion": "stretches P–O symmetrically"}, {"frequency_cm-1": 698, "symmetry": "Bu (⊥ b)", "relative_intensity": 0, "raman_active": false, "kinetic_energy": "O 54%, P 46%", "motion": "stretches P–O symmetrically"}, {"frequency_cm-1": 707, "symmetry": "Au (∥ b)", "relative_intensity": 0, "raman_active": false, "kinetic_energy": "O 52%, P 47%", "motion": "stretches P–O"}, {"frequency_cm-1": 707, "symmetry": "Bu (⊥ b)", "relative_intensity": 0, "raman_active": false, "kinetic_energy": "O 52%, P 48%", "motion": "stretches P–O"}, {"frequency_cm-1": 709, "symmetry": "Bg", "relative_intensity": null, "raman_active": true, "kinetic_energy": "O 60%, P 39%", "motion": "stretches P–O symmetrically"}, {"frequency_cm-1": 710, "symmetry": "Ag", "relative_intensity": null, "raman_active": true, "kinetic_energy": "O 60%, P 40%", "motion": "stretches P–O symmetrically"}, {"frequency_cm-1": 740, "symmetry": "Bg", "relative_intensity": null, "raman_active": true, "kinetic_energy": "P 69%, O 31%", "motion": "stretches P–O"}, {"frequency_cm-1": 741, "symmetry": "Ag", "relative_intensity": null, "raman_active": true, "kinetic_energy": "P 69%, O 30%", "motion": "stretches P–O"}, {"frequency_cm-1": 757, "symmetry": "Ag", "relative_intensity": null, "raman_active": true, "kinetic_energy": "P 60%, O 39%", "motion": "stretches P–O"}, {"frequency_cm-1": 759, "symmetry": "Bg", "relative_intensity": null, "raman_active": true, "kinetic_energy": "P 60%, O 40%", "motion": "stretches P–O"}, {"frequency_cm-1": 783, "symmetry": "Au (∥ b)", "relative_intensity": 4, "raman_active": false, "kinetic_energy": "P 78%, O 22%", "motion": "stretches P–O"}, {"frequency_cm-1": 785, "symmetry": "Bu (⊥ b)", "relative_intensity": 5, "raman_active": false, "kinetic_energy": "P 77%, O 23%", "motion": "stretches P–O"}, {"frequency_cm-1": 904, "symmetry": "Bg", "relative_intensity": null, "raman_active": true, "kinetic_energy": "O 85%", "motion": "stretches P–O antisymmetrically"}, {"frequency_cm-1": 905, "symmetry": "Ag", "relative_intensity": null, "raman_active": true, "kinetic_energy": "O 85%", "motion": "stretches P–O antisymmetrically"}, {"frequency_cm-1": 958, "symmetry": "Au (∥ b)", "relative_intensity": 45, "raman_active": false, "kinetic_energy": "O 82%, P 18%", "motion": "stretches P–O antisymmetrically"}, {"frequency_cm-1": 965, "symmetry": "Bu (⊥ b)", "relative_intensity": 100, "raman_active": false, "kinetic_energy": "O 81%, P 19%", "motion": "stretches P–O antisymmetrically"}, {"frequency_cm-1": 976, "symmetry": "Au (∥ b)", "relative_intensity": 26, "raman_active": false, "kinetic_energy": "O 81%, P 19%", "motion": "stretches P–O antisymmetrically"}, {"frequency_cm-1": 996, "symmetry": "Bu (⊥ b)", "relative_intensity": 29, "raman_active": false, "kinetic_energy": "O 73%, P 27%", "motion": "stretches P–O"}, {"frequency_cm-1": 997, "symmetry": "Ag", "relative_intensity": null, "raman_active": true, "kinetic_energy": "O 73%, P 27%", "motion": "stretches P–O"}, {"frequency_cm-1": 1016, "symmetry": "Bu (⊥ b)", "relative_intensity": 60, "raman_active": false, "kinetic_energy": "O 77%, P 23%", "motion": "stretches P–O antisymmetrically"}, {"frequency_cm-1": 1018, "symmetry": "Bg", "relative_intensity": null, "raman_active": true, "kinetic_energy": "O 74%, P 26%", "motion": "stretches P–O"}, {"frequency_cm-1": 1020, "symmetry": "Au (∥ b)", "relative_intensity": 0, "raman_active": false, "kinetic_energy": "O 72%, P 27%", "motion": "stretches P–O"}, {"frequency_cm-1": 1030, "symmetry": "Ag", "relative_intensity": null, "raman_active": true, "kinetic_energy": "O 70%, P 30%", "motion": "stretches P–O"}, {"frequency_cm-1": 1044, "symmetry": "Bg", "relative_intensity": null, "raman_active": true, "kinetic_energy": "O 69%, P 31%", "motion": "stretches P–O"}, {"frequency_cm-1": 1080, "symmetry": "Bu (⊥ b)", "relative_intensity": 2, "raman_active": false, "kinetic_energy": "O 97%", "motion": "stretches P–O"}, {"frequency_cm-1": 1082, "symmetry": "Au (∥ b)", "relative_intensity": 0, "raman_active": false, "kinetic_energy": "O 96%", "motion": "stretches P–O"}, {"frequency_cm-1": 1090, "symmetry": "Ag", "relative_intensity": null, "raman_active": true, "kinetic_energy": "O 89%", "motion": "stretches P–O"}, {"frequency_cm-1": 1092, "symmetry": "Bg", "relative_intensity": null, "raman_active": true, "kinetic_energy": "O 88%", "motion": "stretches P–O"}, {"frequency_cm-1": 1100, "symmetry": "Ag", "relative_intensity": null, "raman_active": true, "kinetic_energy": "O 89%", "motion": "stretches P–O"}, {"frequency_cm-1": 1102, "symmetry": "Bg", "relative_intensity": null, "raman_active": true, "kinetic_energy": "O 88%", "motion": "stretches P–O"}, {"frequency_cm-1": 1126, "symmetry": "Bu (⊥ b)", "relative_intensity": 16, "raman_active": false, "kinetic_energy": "O 75%, P 25%", "motion": "stretches P–O"}, {"frequency_cm-1": 1127, "symmetry": "Au (∥ b)", "relative_intensity": 0, "raman_active": false, "kinetic_energy": "O 74%, P 26%", "motion": "stretches P–O"}, {"frequency_cm-1": 1148, "symmetry": "Au (∥ b)", "relative_intensity": 3, "raman_active": false, "kinetic_energy": "O 73%, P 27%", "motion": "stretches P–O"}, {"frequency_cm-1": 1151, "symmetry": "Bu (⊥ b)", "relative_intensity": 7, "raman_active": false, "kinetic_energy": "O 74%, P 26%", "motion": "stretches P–O"}, {"frequency_cm-1": 1160, "symmetry": "Bg", "relative_intensity": null, "raman_active": true, "kinetic_energy": "O 58%, P 42%", "motion": "stretches P–O antisymmetrically"}, {"frequency_cm-1": 1161, "symmetry": "Ag", "relative_intensity": null, "raman_active": true, "kinetic_energy": "O 57%, P 42%", "motion": "stretches P–O antisymmetrically"}, {"frequency_cm-1": 1178, "symmetry": "Ag", "relative_intensity": null, "raman_active": true, "kinetic_energy": "O 66%, P 34%", "motion": "stretches P–O"}, {"frequency_cm-1": 1180, "symmetry": "Bg", "relative_intensity": null, "raman_active": true, "kinetic_energy": "O 66%, P 34%", "motion": "stretches P–O"}, {"frequency_cm-1": 1190, "symmetry": "Au (∥ b)", "relative_intensity": 60, "raman_active": false, "kinetic_energy": "O 57%, P 43%", "motion": "stretches P–O antisymmetrically"}, {"frequency_cm-1": 1204, "symmetry": "Bu (⊥ b)", "relative_intensity": 83, "raman_active": false, "kinetic_energy": "O 58%, P 42%", "motion": "stretches P–O antisymmetrically"}, {"frequency_cm-1": 1206, "symmetry": "Au (∥ b)", "relative_intensity": 5, "raman_active": false, "kinetic_energy": "O 60%, P 40%", "motion": "stretches P–O antisymmetrically"}, {"frequency_cm-1": 1206, "symmetry": "Ag", "relative_intensity": null, "raman_active": true, "kinetic_energy": "O 58%, P 42%", "motion": "stretches P–O antisymmetrically"}, {"frequency_cm-1": 1208, "symmetry": "Bg", "relative_intensity": null, "raman_active": true, "kinetic_energy": "O 60%, P 40%", "motion": "stretches P–O"}, {"frequency_cm-1": 1238, "symmetry": "Bu (⊥ b)", "relative_intensity": 17, "raman_active": false, "kinetic_energy": "O 58%, P 42%", "motion": "stretches P–O antisymmetrically"}, {"frequency_cm-1": 1253, "symmetry": "Ag", "relative_intensity": null, "raman_active": true, "kinetic_energy": "O 61%, P 39%", "motion": "stretches P–O antisymmetrically"}, {"frequency_cm-1": 1263, "symmetry": "Bu (⊥ b)", "relative_intensity": 14, "raman_active": false, "kinetic_energy": "O 59%, P 41%", "motion": "stretches P–O antisymmetrically"}, {"frequency_cm-1": 1292, "symmetry": "Au (∥ b)", "relative_intensity": 5, "raman_active": false, "kinetic_energy": "O 59%, P 41%", "motion": "stretches P–O antisymmetrically"}, {"frequency_cm-1": 1304, "symmetry": "Bg", "relative_intensity": null, "raman_active": true, "kinetic_energy": "O 59%, P 41%", "motion": "stretches P–O antisymmetrically"}]}, "ground_state": {"method": "r²SCAN", "program": "dft", "energy_above_hull_meV_per_atom": 12, "magnetic_order": "ferromagnetic", "kind_of_order_is_decided_in_this_method": false}, "notes_on_the_results": {"notes": ["The second strongest line, at 1204 cm⁻¹, is 83% as strong as the strongest, so a small error could make them change places.", "The Born charges, as means over directions and each element's atoms, are 3.17 for Ru, 4.05 for P and −1.70 for O. A line's dipole needn't follow from the mean Born charges, since their principal values run from 2.61 to 3.93 for Ru, from 3.19 to 5.44 for P and from −4.10 to −0.58 for O.", "The remaining notes are on the crystal's structure and ground state.", "The crystal lies 12 meV per atom above another structure of this formula, one from the Materials Project in space group P-1.", "The magnetic order is undecided, since the lowest states are too close to rank with confidence.", "The gap depends on the order: in r²SCAN and on the same k-points, another state, with opposed spins and no net moment, has a gap that is 0.07 eV wider.", "Without a U, the gap in r²SCAN of a compound with moments on an open d shell can be several times too narrow.", "The ground state leaves out spin–orbit coupling, which is strong on Ru, and can change or remove the moments, and with them the order and any gap."]}, "run_times": {"this_property": ["r²SCAN finite-difference Γ-point phonons with their ground state (52 atoms, 60 k-points, spin-polarised): 2.3 h on 16 vCPUs (AMD EPYC).", "r²SCAN single point with Berry-phase polarisation, 79 runs (52 atoms, 90 k-points, spin-polarised): 2.5 to 12 min each on 16 vCPUs, summing to 9.5 h.", "HSE06 single point (52 atoms, 12 k-points, spin-polarised): 5.9 min on 16 vCPUs (Intel Xeon).", "HSE06 DFPT permittivity and Born charges with their ground state (52 atoms, 12 k-points, further k-points of its own for the field's response, spin-polarised): 53 min on 32 vCPUs (Intel Xeon).", "Together these used 219 vCPU-hours."]}}